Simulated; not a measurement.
{"film": "amorphous Ga–Zn oxide (Ga:Zn = 2:1)", "defect": "one H in an oxygen vacancy", "method": "Plane-wave PAW DFT in VASP 6.6.1, with the potentials In_d, Ga_d_GW, Zn, O and H, at 450 eV, in a periodic amorphous cell of about 72 metal atoms, made self-consistent at the one k-point (¼, ¼, ¼). Each run begins with a rough one in PBEsol, which in a charged cell gives a BRMIX warning, as it starts from neutral atoms. Every run is a single point at a structure that r²SCAN relaxed in our DFT code, in a cell that a learned potential had quenched. A defect's structure is a minimum from a search about one site. It needn't be the lowest there, nor its charge the stable one. The cell has one defect for about 100 O, and a uniform background cancels any charge. Its O are matched to the perfect film's by the least movement, which also names any vacant site, and a distance from the defect is from the nearest of that site and its H. r²SCAN and LAK are meta-GGAs, and HSE06 is a screened hybrid. A quadrupole coupling, as NMR sees it, is C_Q = eQV_zz/h, where V_zz is the largest principal value in size of the electric field gradient at the nucleus, with the atoms at rest and no spin. η is that tensor's asymmetry, from 0 to 1, and near 1 the sign of C_Q means little. Q is 2.85783 for ²H, −25.58 for ¹⁷O, 772 for ¹¹⁵In, 107 for ⁷¹Ga and 122 for ⁶⁷Zn, in mb (Pyykkö, Mol. Phys. 116, 1328, 2018), the last good to 8%. The cores are frozen, so their polarisation is left out. The atoms described are any H, any hydroxyl's O, the nearest metal to any H on metal and, where electrons are trapped, the nearby metal or pair of metals whose spheres gain most s electrons in r²SCAN. Beside an H, those must also match the metals that hold the electrons in our DFT code. If that leaves no O or no metal, the most changed one is added, which is that within 4 Å whose 1s level the defect moves most, up or down. In, Ga and Zn count as bonded to O within 2.65, 2.35 and 2.5 Å, and to H within 2.45, 2.2 and 2.25, and H to O within 1.3.", "film's_making": "The film is modelled by 8 cubic, periodic and stoichiometric cells of 168 atoms, with no surface and no hydrogen of their own. A learned potential cooled each from a melt, at 10 K/ps from 1,900 to 700 K, at no pressure. r²SCAN relaxed the cells to zero pressure, though a cube keeps a shear stress of about 1 GPa, and aged them: it put a vacancy (neutral, and +2) or a proton at each O, or a hydride beside each metal atom, relaxed, undid that and relaxed again, and kept any form that was over 0.04 eV lower with no O–O or metal–metal bond. A wider search can still find lower ones. A sputtered or ALD film isn't made so, and its structure may differ.", "known_errors": "Against PySCF's r²SCAN with all electrons in 11 small molecules, the gradients at In, Ga and Zn were on average 10 to 12% too small with the usual potentials, and 2 to 4% with semicore ones, which free the next s and p shells. With either they were about 4% too small at O, and 3% too large at H. In four cells of amorphous InGaZnO₄, semicore potentials raised In's by 10%, Ga's by 9% and Zn's by 4%. No value here is corrected for that. In five defects' cells with the usual potentials, a cutoff of 600 eV or four k-points moved an element's in r²SCAN by under 1% on average. No larger cell was tried, and no second code has repeated a film.", "lab_check": "Against seven measured couplings of Zn, Ga and O in crystalline oxides and hydroxides, r²SCAN's median miss was 20%, which misses our bar of 15%, LAK's 20% and HSE06's 18%. r²SCAN's were 20 to 26% too small at three Ga, 43% at the one Zn, and up to 17% too large at three O. With semicore potentials, which we tried afterwards, its median miss was 18%. We found none at In or H, or in a film.", "series": "Quadrupole couplings: single H atoms in oxygen vacancies in amorphous Ga–Zn oxide (Ga:Zn = 2:1)", "cell": {"name": "cell 3, site 93", "atoms_with_no_defect": "Ga48 Zn24 O96", "side_Å": 12.69, "film's_density_g/cm³": 5.08}, "charge": "−1", "hydrogen_is": "H on metal", "metals_about_the_vacant_site_in_the_perfect_film": "Ga2Zn2", "atoms_within_4_Å_of_the_defect_or_described_below,_by_their_numbers_in_this_cell,_xyz_in_Å": "the vacant site: 1.40 1.09 1.70; H 167: 0.00 0.00 0.00; Zn 59: 2.88 1.64 1.56; Ga 21: 1.56 -0.39 0.04; Zn 49: -1.82 -0.38 -0.20; Ga 40: 1.03 3.01 0.87; Ga 28: -0.03 1.67 -1.53; O 110: 1.12 -1.35 1.69; Zn 60: 0.93 -0.49 3.50; O 163: -1.39 0.52 -1.97; O 142: 1.68 1.01 -1.49; O 121: -1.79 -0.44 1.73; O 92: 3.28 1.13 3.47; O 145: 3.39 -0.15 0.58; O 141: -0.57 2.57 0.00; O 156: 1.96 -1.64 -1.30; Zn 65: -0.76 -2.08 1.97; O 112: -1.82 -2.30 -0.63; O 90: -1.36 2.31 3.09; O 113: 0.43 0.77 4.87; O 157: 1.37 3.28 4.33; O 129: 4.21 2.32 0.10; Zn 70: 1.94 -0.44 -2.93; O 117: 1.04 4.66 1.72; Ga 39: 2.66 2.11 4.96; O 93: 2.54 -1.68 3.83; O 77: -3.65 0.30 -0.68; Ga 17: 4.00 -0.50 3.86; O 104: 1.83 3.94 -0.78; Ga 13: -2.45 0.78 2.85; Ga 41: -0.93 -3.11 -2.05; Zn 69: 3.04 2.52 -1.51; Ga 27: -0.40 2.52 4.87; Zn 57: -1.07 -0.39 -3.75; O 144: -0.14 -2.08 -3.37", "about_this_form": ["Its H is bonded as at charge +1, and metals nearby trap the two further electrons. Except in Ga-rich films with no In, such forms nearly always lie over their site's form at +1 in HSE06, even with the Fermi level at the conduction edge."], "nuclei": [{"nucleus": "²H of atom 167", "is": "an H on metal", "neighbours_(and_how_many_O_each_metal_has)": "Ga at 1.61 Å (4 O), Zn at 1.87 Å (4 O); nearest O at 2.43 and 2.46 Å", "C_Q_MHz": {"r²SCAN": 0.078, "LAK": 0.081, "HSE06": 0.08}, "η": {"r²SCAN": 0.23, "LAK": 0.23, "HSE06": 0.22}}, {"nucleus": "¹⁷O of atom 90", "is": "the most changed O within 4 Å", "neighbours_(and_how_many_O_each_metal_has)": "Ga at 1.87 Å (4 O), Ga at 1.89 Å (4 O), Ga at 2.04 Å (5 O)", "from_the_defect_Å": 3.32, "in_the_perfect_film": "Ga at 1.94 Å (4 O), Ga at 1.96 Å (4 O), Ga at 1.99 Å (4 O)", "moved_from_there_Å": 0.29, "in_the_perfect_film_in_r²SCAN": {"C_Q_MHz": 3.37, "η": 0.28}, "C_Q_MHz": {"r²SCAN": 5.6, "LAK": 5.3, "HSE06": 5.73}, "η": {"r²SCAN": 0.13, "LAK": 0.14, "HSE06": 0.12}}, {"nucleus": "⁷¹Ga of atom 21", "is": "the nearest metal to an H on metal", "neighbours": "O at 1.87, 1.92, 1.96 and 2.08 Å; H at 1.61 Å; nearest metal Zn at 2.86 Å", "from_the_defect_Å": 1.61, "in_the_perfect_film": "O at 1.88, 1.90, 1.91, 1.98 and 2.03 Å; nearest metal Ga at 2.78 Å", "moved_from_there_Å": 0.31, "in_the_perfect_film_in_r²SCAN": {"C_Q_MHz": -13.5, "η": 0.92}, "C_Q_MHz": {"r²SCAN": -21.5, "LAK": -21.7, "HSE06": -21.9}, "η": {"r²SCAN": 0.76, "LAK": 0.76, "HSE06": 0.76}}, {"nucleus": "⁶⁷Zn of atom 59", "is": "a metal with a share of the trapped electrons", "neighbours": "O at 2.01, 2.10 and 2.11 Å; nearest metal Ga at 2.40 Å", "from_the_defect_Å": 1.58, "in_the_perfect_film": "O at 1.97, 2.00, 2.15, 2.20 and 2.23 Å; nearest metal Ga at 2.90 Å", "moved_from_there_Å": 0.84, "s_electrons_gained_in_r²SCAN": 0.14, "in_the_perfect_film_in_r²SCAN": {"C_Q_MHz": -12.7, "η": 0.23}, "C_Q_MHz": {"r²SCAN": 23.8, "LAK": 24.5, "HSE06": 24.4}, "η": {"r²SCAN": 0.45, "LAK": 0.48, "HSE06": 0.51}}, {"nucleus": "⁷¹Ga of atom 40", "is": "a metal with a share of the trapped electrons", "neighbours": "O at 1.86, 1.87 and 2.05 Å; nearest metal Zn at 2.40 Å", "from_the_defect_Å": 2.12, "in_the_perfect_film": "O at 1.82, 1.85, 1.85 and 1.96 Å; nearest metal Zn at 2.90 Å", "moved_from_there_Å": 1.15, "s_electrons_gained_in_r²SCAN": 0.13, "in_the_perfect_film_in_r²SCAN": {"C_Q_MHz": 18.1, "η": 0.81}, "C_Q_MHz": {"r²SCAN": 33.7, "LAK": 34.5, "HSE06": 34.8}, "η": {"r²SCAN": 0.5, "LAK": 0.55, "HSE06": 0.51}}], "other_atoms_within_4_Å": {"columns": "the atom (and its neighbours), its distance from the defect in Å, C_Q in MHz in the perfect film in r²SCAN, the same here in r²SCAN, LAK and HSE06, and η here in r²SCAN", "rows": ["Zn 49 (4 O and 1 H, was 4 O) 1.87 18.3 -14.6 -14.9 -15.3 0.70", "Ga 28 (4 O) 2.27 -10.1 10.8 10.9 11.2 0.97", "O 110 (Ga2Zn2) 2.43 2.91 1.73 1.67 1.76 0.89", "Zn 60 (4 O, was 5 O) 2.45 18.2 -24.2 -24.5 -25.5 0.36", "O 163 (Ga2Zn2) 2.47 -2.52 -3.11 -3.00 -3.25 0.39", "O 142 (Ga2Zn2) 2.47 3.86 -2.63 -2.58 -2.71 0.22", "O 121 (GaZn2) 2.53 -4.50 5.23 4.89 5.39 0.85", "O 92 (Ga2Zn) 2.59 5.92 5.11 4.77 5.27 0.30", "O 145 (Ga2Zn, was Ga3) 2.61 3.75 -4.95 -4.76 -5.09 0.67", "O 141 (Ga2Zn) 2.63 4.90 4.58 4.33 4.67 0.08", "O 156 (Ga2Zn) 2.87 3.71 4.14 3.91 4.25 0.51", "Zn 65 (5 O, was 6 O) 2.97 19.4 21.5 22.0 21.7 0.44", "O 112 (GaZn2, was GaZn3) 3.00 3.34 4.28 3.97 4.45 0.69", "O 113 (Ga2Zn) 3.34 5.65 5.63 5.45 5.72 0.13", "O 157 (Ga3) 3.43 6.40 6.55 6.19 6.74 0.11", "O 129 (GaZn3) 3.46 -1.59 1.00 1.00 1.06 0.84", "Zn 70 (4 O) 3.55 33.8 27.7 28.4 28.0 0.04", "O 117 (Ga2Zn, was Ga2Zn2) 3.59 -3.97 -2.54 -2.37 -2.67 0.50", "Ga 39 (4 O) 3.65 -10.3 -10.9 -11.0 -11.3 0.44", "O 93 (Ga2Zn2) 3.68 -2.60 -2.02 -1.95 -2.11 0.63", "O 77 (Ga2Zn) 3.73 4.39 -4.52 -4.22 -4.73 0.95", "Ga 17 (4 O) 3.74 -13.1 13.7 13.8 14.5 0.91", "O 104 (Ga2Zn2, was GaZn2) 3.80 4.14 -3.22 -3.09 -3.34 0.29", "Ga 13 (4 O) 3.84 20.4 17.7 -17.9 -18.5 1.00", "Ga 41 (4 O) 3.84 -12.9 -10.5 -10.5 -10.9 0.99", "Zn 69 (4 O) 3.88 19.3 -20.8 -21.0 -21.9 0.32", "Ga 27 (5 O, was 4 O) 3.92 21.0 13.0 13.2 13.2 0.88", "Zn 57 (6 O) 3.92 12.0 6.1 6.3 6.3 0.71", "O 144 (Ga2Zn) 3.97 -4.73 -4.43 -4.24 -4.57 0.82"]}, "run_times": ["r²SCAN ground state, with core levels and field gradients, in VASP, 2 runs (168 atoms): 533 to 660 s each on 16 vCPUs (AMD EPYC, Intel Xeon).", "LAK ground state, with core levels and field gradients, in VASP (168 atoms): 618 s on 16 vCPUs (Intel Xeon).", "HSE06 ground state, with core levels and field gradients, in VASP (168 atoms): 4,706 s on 16 vCPUs (AMD EPYC)."]}